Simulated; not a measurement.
{"formula": "AgPbAsS3", "space_group": "P2_1/c", "property": "point defect", "of": {"defect": "Cr on As's site"}, "method": {"name": "r²SCAN supercell at one k-point, searched from several starting structures in PBEsol, corrected for its size, and set against HSE06's band edges", "program": "VASP 6.6.1, with our DFT code for the band edges and the permittivity, and pydefect 0.10.1 for the correction", "known_error": "Twenty-nine levels of Ti to Cu, nearly all in tetrahedral semiconductors, were 0.2 eV from measured ones on average, but both in gaps of over 3.5 eV were 0.8 too high; formation energies were 0.5 eV off for Schottky and Frenkel pairs, nearly all in halides, and a like calculation of neutral oxygen vacancies was 0.8 eV off."}, "notes": ["Charges from +3 to −3 were calculated, in a supercell of 48 atoms whose images lie 9.6 Å apart. There, at one mean-value k-point, away from Γ, VASP relaxed 37 defect structures with PBEsol, and then, with r²SCAN, the best at each charge that the defect held. A relaxation stops, often at its first step in the second functional, once it is predicted to gain under 4 meV more in the first or 8 meV in the second, and that gain is counted. One that runs out of steps may have up to 50 meV left. The size correction (after Kumagai and Oba) uses a static permittivity of 19 to 32 by axis.", "The band edges are HSE06's, by our DFT code, 2.1 eV apart. Aligned by the mean electrostatic potential, HSE06's valence-band top lies 0.37 eV below r²SCAN's, and its conduction-band bottom 0.14 eV above r²SCAN's, whose gap is 1.58 eV with the supercell's settings. These values leave out spin–orbit coupling, which narrows the ground state's gap by 0.20 eV. Unless it is said below, a deep level stays put while those edges move, so its depth changes by that edge's shift.", "The remaining notes are on the crystal's structure and ground state.", "r²SCAN puts Cu's and Ag's filled d levels too high, so such a compound's gap is typically 0.6 to 1.1 eV too narrow, and can close.", "With spin–orbit coupling a gap in r²SCAN is usually too narrow, so it needn't be nearer the real one than the gap without."], "caution": "Some of these results are doubtful; see the notes after them.", "structure": {"cell": {"a": 6.045, "b": 12.667, "c": 7.417, "beta": 90.12}, "sites": [["Ag", "4e", 0.1931, 0.2367, 0.3909], ["Pb", "4e", 0.2581, 0.5877, 0.3393], ["As", "4e", 0.2729, 0.5937, 0.8488], ["S", "4e", 0.0958, 0.1277, 0.6556], ["S", "4e", 0.2794, 0.0497, 0.1636], ["S", "4e", 0.381, 0.7159, 0.6434]], "relaxed_in": "r²SCAN", "starting_structure": "a measured one from the Crystallography Open Database"}, "values": {"stable_charges": null, "transition_levels": null, "formation_energy_with_fermi_level_at_valence_band_top_eV": null, "formation_energy_with_fermi_level_in_mid_gap_eV": null}, "ground_state": {"method": "r²SCAN", "program": "our DFT code", "energy_above_hull_meV_per_atom": 0, "magnetic_order": "none"}, "notes_on_the_results": {"notes": ["The defect's levels aren't settled, since at a charge of −2 the whole cell rearranged. Started from the same rearrangement, the perfect supercell gains nothing that matters in PBEsol, so the rearrangement is the defect's own, and reaches too far for this cell.", "The study goes on without counting those runs of the defect, so none of the numbers below is settled. That leaves no calculated state at a charge of −2, though one there may be stable. It may lie far lower, so any formation energy below may be far too high, and any charge beyond those that were calculated is a guess. As the Fermi level rises through the gap, the defect's charge goes from +3 to 0, then −1, then −3. (+3/0) lies 0.22 eV above the valence-band top and 1.86 eV below the conduction-band bottom. It takes more than one electron at once (negative U), and there the charge +2 lies 0.10 eV higher and +1 lies 0.11 eV higher. (0/−1) lies 1.29 eV above the valence-band top and 0.79 eV below the conduction-band bottom. (−1/−3) isn't settled: at a charge of −2, a state that holds its hole may be missing. Whatever that state's energy, the charges −1 and −3 cross 1.63 eV above the valence-band top and 0.45 eV below the conduction-band bottom. The charge of −1 may not be stable at all, since the state at a charge of −2 may lie lower.", "At a charge of +3, it has 4 S at 2.04 to 2.26 Å, where As had 3 S at 2.27 Å, and lies 2.0 Å off the site, and one S atom has moved 1.5 Å towards the defect's site. At a charge of 0, with three unpaired electrons and 91% of the atoms' spin on one Cr, it has 4 S at 2.26 to 2.53 Å, where As had 3 S at 2.27 Å, and lies 0.4 Å off the site. At a charge of −1, with four unpaired electrons and 93% of the atoms' spin on one Cr, it has 4 S at 2.34 to 2.54 Å, where As had 3 S at 2.27 Å, and lies 0.6 Å off the site. At a charge of −3, with four unpaired electrons and 94% of the atoms' spin on one Cr, it has 4 S at 2.37 Å, where As had 3 S at 2.27 Å, and lies 0.5 Å off the site, and one S atom has moved 1.2 Å towards the defect's site.", "Formation energy, not settled: 2.08 eV with the Fermi level in mid-gap (1.42 eV at the valence-band top and 0.39 eV at the conduction-band bottom), under the conditions of growth that favour the defect most, with chemical potentials, counted from the elements at 0 K, of −2.24 eV for Cr and −0.01 eV for As, in equilibrium with solid PbS from the Materials Project and solid AgCrS₂ (structure by analogy).", "At a charge of −1 the defect can capture a hole from the valence-band top, which frees 1.29 eV. Its luminescence isn't settled, since its levels aren't, so these numbers are only for information. The atoms then move, by 5.3 amu^½ Å in mass-weighted distance, and give 0.42 eV to phonons, so the emission peaks at 0.88 eV. Of that relaxation, 0.12 eV is the correction for the cell's size, mostly for the ions' polarisation beyond it. The motion and its forces are only those within the cell. By the forces that set off that motion, the phonons' mean energy is 26 meV, and so the Huang–Rhys factor is 16. That makes the band 0.25 eV wide at half its height in the cold, and 0.36 eV at 300 K. The two states' parabolas cross 0.46 eV up, which is the classical barrier to capture without light. Any error in HSE06's gap passes into these energies.", "At a charge of +3, +1, −1, −2 and −3 at least one starting structure didn't settle, or rearranged the whole cell, and is left out. Where Cr has a partly filled d or f shell, its levels are less sure, since r²SCAN misplaces such a shell. That near the valence-band top, and at so high a charge, (+3/0) may not lie in the gap at all, given the error of the correction for the cell's size.", "These further numbers aren't settled. A state at a charge of −2 isn't counted, since the whole cell rearranged. If it is counted, then by r²SCAN's own states, at +3, +2, +1, 0, −1, −2 and −3, the metastable (−2/−3) lies 1.04 eV below the conduction-band bottom, and the uncounted state at a charge of −2 misses being stable by 0.59 eV.", "At a charge of +3 it has moved so far that it is really an interstitial beside a vacancy. Only the nearest neighbours are listed, so longer bonds may be left out.", "The remaining notes are on the crystal's structure and ground state.", "The ground state's band edges weren't searched for again with spin–orbit coupling, so its gap with that may be too wide."]}, "run_times": {"this_property": ["Our DFT code, r²SCAN single point (24 atoms, 18 k-points): 18 s on 4 vCPUs (Intel Xeon).", "Our DFT code, HSE06 single point with band energies (24 atoms, 18 k-points, bands at 3 k-points): 1.7 min on 32 vCPUs (Intel Xeon).", "Our DFT code, r²SCAN single point with band energies (24 atoms, 32 k-points, bands at 4 k-points): 9 s on 16 vCPUs (Intel Xeon).", "Our DFT code, r²SCAN DFPT Γ-point phonons, permittivity and Born charges with their ground state (24 atoms, 36 k-points, further k-points of its own for the field's response): 3.0 min on 16 vCPUs (Intel Xeon).", "pydefect, finite-size charge corrections, 39 runs: 2 to 4 s each on 4 vCPUs, summing to 1.9 min.", "Its runs, timed or not, include those on the perfect crystal, and any on an element, but not those behind its hull of competing phases."]}}